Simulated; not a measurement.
{"formula": "Ti2Cr4Si3C3", "space_group": "C2/c", "property": "plasma frequency and Fermi velocity", "method": {"name": "r²SCAN", "program": "The DFT code and BoltzTraP2 26.3.1", "known_error": "In our tests on 28 metals, its plasma frequencies missed the measured ones by 13% in the median and were mostly too high, most of all in the magnets Fe and FeSn, at 1.7 and 2.6 times the measured."}, "notes": ["BoltzTraP2 interpolated the bands from 604 irreducible k-points. The sums over the Fermi surface are at 300 K, without spin–orbit coupling. The plasma frequency is Drude's, unscreened. All electrons are taken to have one mean free path λ, which isn't calculated. Correlations that make electrons heavier are left out.", "These are the figures of the magnetic order that is given, and can change much with that order.", "The remaining notes are on the crystal's structure and ground state.", "r²SCAN puts the magnetic metals Cr, Fe and Co too low in energy beside many of their compounds, so one that has been made can seem unstable, most of all where that element is among its competing phases.", "r²SCAN can give a metal moments that are too large, or that the real one lacks, and can choose the wrong order."], "structure": {"cell": {"a": 8.731, "b": 5.042, "c": 12.539, "beta": 103.56}, "sites": [["Ti", "8f", 0.0462, 0.0822, 0.8925], ["Cr", "8f", 0.1114, 0.413, 0.0843], ["Cr", "8f", 0.2236, 0.4176, 0.4156], ["Si", "4e", 0, 0.4918, 0.25], ["Si", "8f", 0.2108, 0.1259, 0.2496], ["C", "4c", 0.25, 0.25, 0], ["C", "8f", 0.0832, 0.2495, 0.5]], "relaxed_in": "r²SCAN", "starting_structure": "a calculated one from the Open Quantum Materials Database"}, "values": {"plasma_frequency_eV": 2.59, "rms_fermi_velocity_1e5_m_per_s": 2.45, "resistivity_times_mean_free_path_1e-16_ohm_m2": 19.9, "lowest_plasma_frequency_eV": 1.9, "highest_plasma_frequency_eV": 2.97, "resistivity_times_mean_free_path_along_best_axis_1e-16_ohm_m2": 15.7, "resistivity_times_mean_free_path_along_worst_axis_1e-16_ohm_m2": 31.4}, "ground_state": {"method": "r²SCAN", "program": "dft", "energy_above_hull_meV_per_atom": 86, "magnetic_order": "antiferromagnetic"}, "notes_on_the_results": {"notes": ["The plasma frequency is 2.97 eV at 6° from a, 2.77 along b and 1.90 at 6° from the normal to the ab plane, with a root mean square of 2.59. On their own k-mesh, these sums have 0.48 states per eV and atom at the Fermi level.", "The resistivity times λ is 15.7 × 10⁻¹⁶ Ω m² at 6° from the normal to the bc plane, 18.1 along b and 31.4 at 6° from c, with a harmonic mean of 19.9."]}, "run_times": {"this_property": ["r²SCAN single point with band energies, 6 runs (24 atoms, 336 k-points, spin-polarised): from 84 s (bands at 86 k-points) to 2.5 min (bands at 320 k-points) on 16 vCPUs (AMD EPYC), summing to 12 min.", "BoltzTraP2, band interpolation and Boltzmann transport, 3 runs (24 atoms, 18 bands): from 5 s (213 irreducible k-points) to 8 s (604 irreducible k-points) on 4 vCPUs (AMD EPYC), summing to 19 s.", "Together these used 3.2 vCPU-hours."]}}